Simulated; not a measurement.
{"formula": "Sr2Pd2Au15", "space_group": "R-3m", "property": "orbital make-up of the electronic states", "method": {"name": "r²SCAN, with Löwdin's projections of the states", "program": "our DFT code", "known_error": "In our tests on 61 crystals, our DFT code and VASP agreed within 0.05 eV on a centre and 1 point on a share nine times in ten, but another choice of orbitals often changes a share by 10 to 60% of itself, and typically moves a centre by 0.1 eV, or by 0.3 for an early metal's d and 0.7 for a metal's p."}, "notes": ["Our DFT code projects the states on free atoms' orbitals, made orthogonal by Löwdin's method, and our own script averages over energy, so counts and shares are approximate.", "A shell's centre is the mean energy of the middle 80% of its filled states, over all its element's atoms, and its marks are the means around their 10% and 90% points. Its count includes its share of the bonds, so a formally empty shell has one too.", "Energies are from the Fermi level, and states are counted down to −12 eV. A shell may have gaps between its marks, so its centre is a mean and needn't be a level. Weight in a distant band can pull a mark far out, and the centre too.", "Densities of states are of both spins, and are converged to about 5%, except beside narrow peaks and in dips. Those at the Fermi level are averaged over about 0.1 eV, so beside a steep edge they take in its tail.", "The empty d shell of Sr is projected on for the shares, and not for the counts.", "The d shell of Sr is wide enough to take in part of the neighbours' states, so its weight at the Fermi level can be too high.", "These states are calculated without spin–orbit coupling, which would split Au 5d."], "caution": "Some of these results are doubtful; see the notes after them.", "values": {"filled_shells": {"Pd 4d": {"electrons_per_atom": 9.6, "centre_eV": -1.8, "lower_mark_eV": -4.0, "upper_mark_eV": -0.9}, "Au 5d": {"electrons_per_atom": 9.8, "centre_eV": -4.39, "lower_mark_eV": -6.3, "upper_mark_eV": -2.4}}, "states_at_the_fermi_level_per_eV_per_atom": 0.3, "mean_states_per_eV_per_atom_in_ranges_from_the_fermi_level": {"−1.5 to 0 eV": 0.57, "−0.3 to 0 eV": 0.3, "0 to 0.3 eV": 0.29, "0 to 1.5 eV": 0.31}, "shares_at_the_fermi_level_percent": {"Au 5d": 23, "Pd 4d": 10, "Sr 4d": 10, "the rest": 57}, "states_at_the_fermi_level_per_eV_per_atom_of_its_element": {"Sr 4d": 0.27, "Pd 4d": 0.28, "Au 5d": 0.087}}, "structure": {"cell": {"a": 9.603, "c": 13.991}, "sites": [["Sr", "6c", 0, 0, 0.3337], ["Pd", "6c", 0, 0, 0.0981], ["Au", "9d", 0.5, 0, 0.5], ["Au", "18f", 0.2991, 0, 0], ["Au", "18h", 0.1651, 0.8349, 0.4843]], "relaxed_in": "r²SCAN", "starting_structure": "a calculated one from the Alexandria database"}, "ground_state": {"method": "r²SCAN", "program": "our DFT code", "energy_above_hull_meV_per_atom": 23, "magnetic_order": "none"}, "notes_on_the_results": {"notes": ["Within 1.5 eV of the Fermi level the density of states, per eV and atom and averaged over about 0.1 eV, is highest (1.10) at the lower end of that range. Within 1.5 eV of the Fermi level it is lowest (0.23) at +0.40 eV.", "The rest of the states lies in shells that aren't named, such as most elements' outer s, or in no orbital, as between the atoms. At the Fermi level it is so large that the named shells are a poor description. Most metals' empty p shells aren't projected on, so their neighbours' counts and shares take in part of that weight."]}, "run_times": {"this_property": ["Our DFT code, r²SCAN single point with density of states, 2 runs (19 atoms, 5×5×5 k-mesh, 9×9×9 k-mesh for the density of states): 53 to 56 s each on 16 vCPUs (Intel Xeon).", "Of these, the runs added for the analysis of the shells (methods run: r²SCAN) used 14 vCPU-minutes.", "Of these, the runs added for the analysis of the Fermi level (methods run: r²SCAN) used 15 vCPU-minutes.", "A calculation may also rest on runs that weren't added for it."]}}